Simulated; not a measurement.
{"formula": "Ba3La2UN6", "space_group": "C2/m", "property": "orbital make-up of the electronic states", "method": {"name": "r²SCAN, with Löwdin's projections of the states", "program": "our DFT code", "known_error": "In our tests on 61 crystals, our DFT code and VASP agreed within 0.05 eV on a centre and 1 point on a share nine times in ten, but another choice of orbitals often changes a share by 10 to 60% of itself, and typically moves a centre by 0.1 eV, or by 0.3 for an early metal's d and 0.7 for a metal's p."}, "notes": ["Our DFT code projects the states on free atoms' orbitals, made orthogonal by Löwdin's method, and our own script averages over energy, so counts and shares are approximate.", "A shell's centre is the mean energy of the middle 80% of its filled states, over all its element's atoms, and its marks are the means around their 10% and 90% points. Its count includes its share of the bonds, so a formally empty shell has one too.", "What a shell has below the lowest energy that is counted, as in the 2s bands of N, O and F, is left out, so its count can be short.", "Energies are from the valence-band top, and states are counted down to −12 eV, or −17 for Ba 5p. A shell may have gaps between its marks, so its centre is a mean and needn't be a level. Weight in a distant band can pull a mark far out, and the centre too.", "In reality the 5f states of U are much changed by spin–orbit coupling and by correlation, which are left out, so their figures are only a rough guide.", "The shares of the highest filled and the lowest empty state are means over any states that are degenerate with them. Those within 0.3 eV can differ, since a flatter band nearby can outweigh that state.", "The rest of the states lies in shells that aren't named, such as most elements' outer s, or in no orbital, as between the atoms. Most metals' empty p shells aren't projected on, so their neighbours' counts and shares take in part of that weight.", "The empty d shell of Ba is projected on for the shares, and not for the counts.", "The d shells of Ba, La and U are wide enough to take in part of the neighbours' states, so their weight in the filled states can be too high.", "The f shell of La is empty in the free atom, so its count is mixed in from other states, and its weight in the filled states depends much on the projection.", "These states are calculated without spin–orbit coupling, which would split Ba 5p.", "The remaining notes are on the crystal's structure and ground state.", "In our tests against measurement, r²SCAN bound U₂N₃ too strongly, by 0.12 to 0.15 eV per atom, though it had UN's formation energy right.", "With spin–orbit coupling a gap in r²SCAN is usually too narrow, so it needn't be nearer the real one than the gap without."], "caution": "The crystal's structure or ground state is in some doubt; see the notes after the results.", "structure": {"cell": {"a": 6.473, "b": 11.2, "c": 6.706, "beta": 108.18}, "sites": [["Ba", "2a", 0, 0, 0], ["Ba", "4g", 0, 0.3345, 0], ["La", "4h", 0, 0.1662, 0.5], ["U", "2d", 0, 0.5, 0.5], ["N", "4i", 0.2709, 0, 0.7067], ["N", "8j", 0.2075, 0.3569, 0.6893]], "relaxed_in": "r²SCAN", "starting_structure": "a calculated one from the Alexandria database"}, "values": {"filled_shells": {"Ba 5p": {"electrons_per_atom": 5.9, "centre_eV": -12.87, "lower_mark_eV": -14.0, "upper_mark_eV": -11.4}, "La 5d": {"electrons_per_atom": 1.5, "centre_eV": -1.86, "lower_mark_eV": -6.7, "upper_mark_eV": -0.8}, "La 4f": {"electrons_per_atom": 0.2, "centre_eV": -1.24, "lower_mark_eV": -4.7, "upper_mark_eV": -0.4}, "U 6d": {"electrons_per_atom": 2.1, "centre_eV": -2.37, "lower_mark_eV": -6.6, "upper_mark_eV": -1.4}, "U 5f": {"electrons_per_atom": 2.6, "centre_eV": -1.24, "lower_mark_eV": -3.0, "upper_mark_eV": -0.6}, "N 2p": {"electrons_per_atom": 4.1, "centre_eV": -1.52, "lower_mark_eV": -2.6, "upper_mark_eV": -0.5}}, "shares_within_0.3_eV_of_the_valence_band_top_percent": {"N 2p": 78, "Ba 5d": 5, "La 5d": 3, "U 5f": 2, "La 4f": 2, "U 6d": 1, "the rest": 10}, "shares_within_0.3_eV_of_the_conduction_band_bottom_percent": {"Ba 5d": 62, "La 5d": 22, "U 5f": 5, "N 2p": 5, "U 6d": 2, "La 4f": 1, "the rest": 4}, "shares_of_the_highest_filled_state_percent": {"N 2p": 83, "La 5d": 2, "Ba 5d": 2, "U 5f": 1, "La 4f": 1, "the rest": 11}, "shares_of_the_lowest_empty_state_percent": {"Ba 5d": 65, "La 5d": 24, "N 2p": 4, "U 6d": 3, "the rest": 4}}, "ground_state": {"method": "r²SCAN", "program": "our DFT code", "energy_above_hull_meV_per_atom": 0, "magnetic_order": "none"}, "repeats": [{"of": "the analysis of the shells", "report": ["Our own script projected VASP's r²SCAN states of our DFT code's structure on free atoms' orbitals, made orthogonal by Löwdin's method, so counts and shares are approximate.", "Filled states per atom, of the shells that this analysis covers, with their centre, and in brackets their mean energies around the 10% and the 90% mark: Ba 5p, 5.9 electrons at −12.85 eV (−13.98 to −11.36); La 5d, 1.5 electrons at −1.85 eV (−6.74 to −0.77); La 4f, 0.2 electrons at −1.24 eV (−4.83 to −0.40); U 6d, 2.1 electrons at −2.36 eV (−6.82 to −1.34); U 5f, 2.5 electrons at −1.23 eV (−3.05 to −0.64); N 2p, 4.1 electrons at −1.52 eV (−2.58 to −0.50).", "Energies are from the valence-band top, and states are counted down to −12 eV, or −17 for Ba 5p. A shell may have gaps between its marks, and a little weight in a distant band can pull either one far out. The d shells of La and U are wide enough to take in part of their neighbours' states, so their counts can be too high. The f shell of La is empty in the free atom, so what is counted in it is mixed in from other states, and depends much on the projection.", "The highest energy at which Ba 5p holds most of the states is −12.20 eV, with no empty range between that and the next filled states.", "In reality the 5f states of U are much changed by spin–orbit coupling and by correlation, which are left out, so their figures are only a rough guide."]}, {"of": "the analysis of the band edges", "report": ["Our own script projected VASP's r²SCAN states of our DFT code's structure on free atoms' orbitals, made orthogonal by Löwdin's method, so counts and shares are approximate.", "States within 0.3 eV of the valence-band top: 78% N 2p, 5% Ba 5d, 3% La 5d, 2% U 5f, 2% La 4f, 1% U 6d and 9% in other orbitals. The highest filled state itself is 83% N 2p, 2% La 5d, 2% Ba 5d, 1% La 4f, 1% U 5f and 11% in other orbitals. The d shells of Ba and La are wide enough to take in part of their neighbours' states, so their shares can be too high.", "States within 0.3 eV of the conduction-band bottom: 62% Ba 5d, 22% La 5d, 5% U 5f, 4% N 2p, 2% U 6d, 1% La 4f and 4% in other orbitals. The lowest empty state itself is 65% Ba 5d, 24% La 5d, 4% N 2p, 3% U 6d and 4% in other orbitals.", "The analysis covers only Ba 5d, La 5d, La 4f, U 6d, U 5f and N 2p, so any other shell, such as the s of Ba, La and U, counts among the other orbitals, however large its part.", "In reality the 5f states of U are much changed by spin–orbit coupling and by correlation, which are left out, so their figures are only a rough guide."]}], "notes_on_the_results": {"notes": ["The highest energy at which Ba 5p holds most of the states is −12.20 eV, with no empty range between that and the next filled states.", "The remaining notes are on the crystal's structure and ground state.", "In r²SCAN, a gap as narrow as this crystal's is often half the real one, or less."]}, "run_times": {"this_property": ["Our DFT code, r²SCAN single point with density of states, 2 runs (12 atoms, 180 k-points, 1,089-point k-mesh for the density of states): 58 to 65 s each on 16 vCPUs (Intel Xeon).", "Of these, the runs added for the analysis of the shells (methods run: r²SCAN) used 17 vCPU-minutes.", "Of these, the runs added for the analysis of the band edges (methods run: r²SCAN) used 15 vCPU-minutes.", "A calculation may also rest on runs that weren't added for it."]}}